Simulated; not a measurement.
{"formula": "La5Ni6In11", "space_group": "Cmmm", "property": "relaxed structure and formation energy", "method": {"name": "r²SCAN", "program": "dft", "known_error": "On alloys and other crystals with few anions or none in our tests, it missed measured formation enthalpies by 0.05 eV per atom and volumes by 1.5% on average. Its competing phases and elements may have used one too. Put on one zero, their energies agreed within 0.13 meV per atom in nine of ten, but about one magnetic run in fifty ended in another state."}, "notes": ["A learned potential took the relaxation's first steps, and DFT finished it. No distortion of lower symmetry was looked for, except any that an order of spins or orbitals brings, so the crystal may be unstable against one.", "The hull is built from a list of measured and predicted phases of these elements, in the same method. Most of those were relaxed by a learned potential and then loosely by DFT, which in a few left the potential's cell as it was.", "In our tests the cohesive energies of 22 transition metals missed by 0.4 eV per atom on average, and a compound carries its elements' errors in proportion.", "The states at the Fermi level are averaged over about 0.1 eV.", "A label such as La1 counts that element's sites, in the structure's order.", "The formation energy is relative to double hcp La, ferromagnetic fcc Ni and tetragonal In.", "Our list of phases has no other structure of this formula, so none was compared."], "values": {"formation_energy_eV_per_atom": -0.516, "energy_above_hull_meV_per_atom": 0, "cohesive_energy_eV_per_atom": 3.88, "band_gap_eV": 0.0, "states_at_fermi_level_per_eV_per_atom": 0.33, "unenhanced_sommerfeld_coefficient_mJ_per_K2_per_mol_of_atoms": 0.79, "density_g_per_cm3": 7.94, "volume_Å3_per_atom": 21.96, "magnetic_order": "none", "dimensions_of_bonding": 3, "is_polar": false, "nearest_neighbours_Å": {"Ni–Ni": 2.45, "Ni–In": 2.6, "La–Ni": 2.85}, "neighbours": {"La1": "8 Ni at 3.28 Å and 10 In (2 at 3.33 and 8 at 3.60 Å)", "La2": "3 Ni (1 at 2.85 and 2 at 3.26 Å), 10 In at 3.27 to 3.58 Å and 2 La at 3.98 and 4.06 Å", "Ni1": "5 In (2 at 2.60, 1 at 2.71 and 2 at 2.73 Å), 1 Ni at 2.67 Å and 4 La at 3.26 Å", "Ni2": "1 Ni at 2.45 Å, 5 In (1 at 2.62, 2 at 2.74 and 2 at 2.84 Å) and 3 La (1 at 2.85 and 2 at 3.28 Å)", "In1": "4 Ni at 2.60 Å, 4 In at 3.27 Å and 4 La at 3.27 Å", "In2": "5 Ni (1 at 2.71 and 4 at 2.84 Å), 2 In at 2.99 Å and 5 La (1 at 3.33 and 4 at 3.36 Å)", "In3": "2 Ni at 2.73 Å (58° apart), 6 In (2 at 3.09, 2 at 3.14 and 2 at 3.27 Å) and 4 La at 3.42 Å [distorted cuboctahedron]", "In4": "2 Ni at 2.62 Å (105° apart), 6 In (2 at 3.09 and 4 at 3.18 Å) and 4 La (2 at 3.58 and 2 at 3.60 Å) [cuboctahedron]", "In5": "2 Ni at 2.74 Å, 5 In at 2.99 to 3.34 Å and 5 La (2 at 3.38, 2 at 3.46 and 1 at 3.60 Å)"}, "lowest_mixture_of_other_formulas": [{"formula": "La4Ni7In8", "space_group": "Cmmm", "share_of_atoms": 0.679, "formation_energy_eV_per_atom": -0.467, "structure_is_by_analogy": true}, {"formula": "LaIn2", "space_group": "Imma", "share_of_atoms": 0.185, "formation_energy_eV_per_atom": -0.67, "structure_is_from": "the Materials Project"}, {"formula": "LaNiIn4", "space_group": "Cmcm", "share_of_atoms": 0.136, "formation_energy_eV_per_atom": -0.494, "structure_is_from": "the Materials Project"}], "energy_above_that_mixture_meV_per_atom": -8}, "structure": {"cell": {"a": 14.73, "b": 14.703, "c": 4.462}, "sites": [["La", "2a", 0, 0, 0], ["La", "8q", 0.174, 0.362, 0.5], ["Ni", "4g", 0.4094, 0, 0], ["Ni", "8q", 0.1406, 0.0832, 0.5], ["In", "2c", 0.5, 0, 0.5], ["In", "4g", 0.2258, 0, 0], ["In", "4i", 0, 0.3376, 0], ["In", "4j", 0, 0.192, 0.5], ["In", "8p", 0.1538, 0.1901, 0]], "relaxed_in": "r²SCAN", "before_relaxation": {"source": "a calculated one from the Materials Project", "space_group": "Cmmm", "cell": {"a": 14.74, "b": 14.828, "c": 4.494}, "sites": [["La", "2a", 0, 0, 0], ["La", "8q", 0.1742, 0.3627, 0.5], ["Ni", "4g", 0.4081, 0, 0], ["Ni", "8q", 0.1385, 0.083, 0.5], ["In", "2c", 0.5, 0, 0.5], ["In", "4g", 0.225, 0, 0], ["In", "4i", 0, 0.3388, 0], ["In", "4j", 0, 0.1955, 0.5], ["In", "8p", 0.1551, 0.1919, 0]]}}, "notes_on_the_results": {"notes": ["The relaxed crystal is itself among the listed phases, one from the Materials Project, and the Materials Project or the COD lists a sample in its space group.", "No lower state came from starting with parallel or opposed spins."]}, "run_times": {"relaxation_and_ground_state": ["r²SCAN single point, 2 runs (22 atoms): 29 s (64 k-points, light settings) and 46 s (24 k-points, spin-polarised) on 4 vCPUs (AMD EPYC).", "r²SCAN single point, 12 runs: from 18 s to 48 s (both of those: 22 atoms, 64 k-points, spin-polarised, light settings) on 16 vCPUs (AMD EPYC), summing to 6.2 min.", "r²SCAN relaxation (22 atoms, 80 k-points, 5 steps): 25 s on 16 vCPUs (AMD EPYC).", "r²SCAN single point with band energies (22 atoms, 90 k-points, bands at 112 k-points): 39 s on 16 vCPUs (AMD EPYC).", "Together these used 2.0 vCPU-hours."]}}